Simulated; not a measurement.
{"formula": "CoNiPt2", "space_group": "P4/mmm", "property": "relaxed structure and formation energy", "method": {"name": "r²SCAN", "program": "our DFT code", "known_error": "On magnetic metals in our tests, it missed measured formation enthalpies by 0.08 eV per atom and volumes by 2% on average. Its competing phases and elements may have used any of our builds. Put on one zero, their energies agreed within 0.13 meV per atom in nine of ten, but about one magnetic run in fifty ended in another state."}, "notes": ["A learned potential took the relaxation's first steps, and DFT finished it. No distortion of lower symmetry was looked for, except any that an order of spins or orbitals brings, so the crystal may be unstable against one.", "The values with spin–orbit coupling rest on a further run, with no atom moved and the spins started along c. All the others leave it out. In our tests on six compounds, our DFT code and VASP differed by 0.01 eV per atom on average in the coupling's effect on the formation energy.", "The hull is built from a list of measured and predicted phases of these elements, in the same method. Most of those were relaxed by a learned potential and then loosely by DFT, which in a few left the potential's cell as it was.", "In our tests the cohesive energies of 22 transition metals missed by 0.4 eV per atom on average, and a compound carries its elements' errors in proportion.", "The states at the Fermi level are averaged over about 0.1 eV.", "The formation energy is relative to ferromagnetic fcc Co (lower in r²SCAN than its usual form), ferromagnetic fcc Ni and fcc Pt.", "r²SCAN puts the magnetic metals Cr, Fe and Co too low in energy beside many of their compounds, so one that has been made can seem unstable, most of all where that element is among its competing phases. In our tests, the formation energies of CoSb, Co₂P, Zr₂Co, HfCo₂, FeGe, FeSi and Cr₃Si lay about 0.1 to 0.2 eV per atom above measured ones, but those of Pt's alloys with Cr or Fe (CrPt₃, FePt, FePt₃ and Fe₃Pt) lay about as far below.", "r²SCAN can give a metal moments that are too large, or that the real one lacks, and can choose the wrong order."], "structure": {"cell": {"a": 3.833, "c": 3.624}, "sites": [["Co", "1a", 0, 0, 0], ["Ni", "1c", 0.5, 0.5, 0], ["Pt", "2e", 0, 0.5, 0.5]], "relaxed_in": "r²SCAN", "before_relaxation": {"source": "a calculated one from the Alexandria database", "space_group": "P4/mmm", "cell": {"a": 3.852, "c": 3.647}, "sites": [["Co", "1a", 0, 0, 0], ["Ni", "1c", 0.5, 0.5, 0], ["Pt", "2e", 0, 0.5, 0.5]]}}, "values": {"formation_energy_eV_per_atom": -0.144, "energy_above_hull_meV_per_atom": 0, "cohesive_energy_eV_per_atom": 5.33, "band_gap_eV": 0.0, "states_at_fermi_level_per_eV_per_atom": 0.72, "unenhanced_sommerfeld_coefficient_mJ_per_K2_per_mol_of_atoms": 1.7, "density_g_per_cm3": 15.84, "volume_Å3_per_atom": 13.31, "magnetic_order": "ferromagnetic", "kind_of_order_is_decided_in_this_method": true, "net_moment_μB_per_formula_unit": 3.81, "formation_energy_with_spin_orbit_eV_per_atom": -0.134, "band_gap_with_spin_orbit_eV": 0.0, "states_at_fermi_level_with_spin_orbit_per_eV_per_atom": 0.75, "dimensions_of_bonding": 3, "is_polar": false, "nearest_neighbours_Å": {"Co–Pt": 2.64, "Ni–Pt": 2.64}, "neighbours": {"Co": "8 Pt at 2.64 Å and 4 Ni at 2.71 Å [cuboctahedron]", "Ni": "8 Pt at 2.64 Å and 4 Co at 2.71 Å [cuboctahedron]", "Pt": "4 Co at 2.64 Å, 4 Ni at 2.64 Å and 4 Pt at 2.71 Å [cuboctahedron]"}, "shortest_distances_of_other_pairs_Å": {"Co–Co": 3.62, "Ni–Ni": 3.62}, "lowest_mixture_of_other_formulas": [{"formula": "Co2Ni3Pt5", "space_group": "C2/m", "share_of_atoms": 0.714, "formation_energy_eV_per_atom": -0.14, "structure_is_from": "Alexandria"}, {"formula": "Co3NiPt4", "space_group": "I4/mmm", "share_of_atoms": 0.286, "formation_energy_eV_per_atom": -0.14, "structure_is_from": "Alexandria"}], "energy_above_that_mixture_meV_per_atom": -4}, "notes_on_the_results": {"notes": ["Another structure of this formula, one from the Materials Project in space group P4/mmm too but with its atoms arranged differently, lies 11 meV per atom above the crystal."]}, "run_times": {"relaxation_and_ground_state": ["The learned potential PET-OMat, first guess at the structure, which DFT may not use (4 atoms): 9 s on 4 vCPUs (AMD EPYC).", "Our DFT code, r²SCAN single point, 15 runs: from 5 s (4 atoms, 800 k-points, light settings) to 45 s (16 atoms, 200 k-points, spin-polarised, light settings) on 4 vCPUs (AMD EPYC), summing to 5.1 min.", "Our DFT code, r²SCAN single point, 2 runs (8 atoms, spin-polarised): 19 s (10×10×10 k-mesh) and 22 s (800 k-points) on 16 vCPUs (AMD EPYC).", "Our DFT code, r²SCAN relaxation, 2 runs (4 atoms, 686 k-points, spin-polarised): 15 s (2 steps) and 18 s (5 steps) on 4 vCPUs (AMD EPYC).", "Our DFT code, r²SCAN relaxation, 4 runs (spin-polarised): from 14 s (8 atoms, 7×7×7 k-mesh, 5 steps) to 26 s (8 atoms, 10×10×10 k-mesh, 4 steps) on 16 vCPUs (AMD EPYC), summing to 81 s.", "Our DFT code, r²SCAN single point with band energies (4 atoms, 3,744 k-points, bands at 356 k-points, spin-polarised): 16 s on 16 vCPUs (AMD EPYC).", "Our DFT code, r²SCAN single point with density of states (4 atoms, 2,662 k-points, spin-polarised): 37 s on 4 vCPUs (AMD EPYC).", "Our DFT code, r²SCAN+SOC single point with density of states (4 atoms, 2,662 k-points): 23 s on 16 vCPUs (AMD EPYC).", "Together these used 68 vCPU-minutes."]}}